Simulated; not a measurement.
{"formula": "Ba4MnPu3O12", "space_group": "Fmm2", "property": "refractive index and optical absorption", "method": {"name": "r²SCAN by independent particles, moved to HSE06's gap, without excitons, local fields, phonons or spin–orbit coupling", "program": "dft", "known_error": "We have no test on magnets, and in our tests on 54 other crystals with direct gaps over 1.2 eV, it missed the refractive index measured below the gap by 3% on average."}, "notes": ["Spin–orbit coupling, which is left out, splits a partly filled f shell, and may change the gap and this spectrum markedly.", "The onsets share the error of HSE06's gap. We have no test on such magnets, and in our tests on four magnetic dioxides of actinides HSE06 missed the measured gap by 0.3 eV on average.", "The remaining notes are on the crystal's structure and ground state.", "A partly filled 5f shell has several states in r²SCAN, and a calculation can end in one that is up to 0.1 eV per atom above the lowest, with another gap and another ranking of the magnetic orders. An order of the 5f electrons can distort a crystal far more here than it really does: in our tests it strained a cubic one by 3.5%.", "r²SCAN puts the filled 5f levels of plutonium too high and the empty ones too low, so the real gap may be much wider than r²SCAN's, as it was by 1.5 to 2 eV in our tests of three dioxides.", "With spin–orbit coupling a gap in r²SCAN is usually too narrow, so it needn't be nearer the real one than the gap without.", "r²SCAN can choose the wrong magnetic order, or give one to a crystal that really has none."], "caution": "Some of these results are doubtful; see the notes after them.", "structure": {"cell": {"a": 8.695, "b": 12.062, "c": 12.119}, "sites": [["Ba", "8b", 0.25, 0.25, 0], ["Ba", "8d", 0.2462, 0, 0.2483], ["Mn", "4a", 0, 0, 1], ["Pu", "4a", 0, 0, 0.5001], ["Pu", "8c", 0, 0.2492, 0.7504], ["O", "8b", 0.25, 0.25, 0.2494], ["O", "8c", 0, 0.1154, 0.1185], ["O", "8c", 0, 0.1174, 0.8851], ["O", "8c", 0, 0.1248, 0.3746], ["O", "8c", 0, 0.1258, 0.6241], ["O", "8d", 0.2362, 0, 0.5005]], "relaxed_in": "r²SCAN", "starting_structure": "a calculated one from the Alexandria database"}, "values": {"refractive_index_at_long_wavelengths": 2.21, "electronic_permittivity": 4.9, "refractive_index_at_589_nm": 2.35, "refractive_index_at_589_nm_by_polarisation": {"along a": 2.46, "along b": 2.28, "along c": 2.31}, "birefringence_at_long_wavelengths": 0.144, "birefringence_at_589_nm": 0.18, "abbe_number": null, "onset_of_direct_absorption_at_1_per_μm_eV": 2.63, "onset_above_band_gap_eV": 0.17, "onset_of_direct_absorption_at_10_per_μm_eV": 3.0, "direct_absorption_at_589_nm_per_μm": 0, "efficiency_of_an_ideal_solar_cell_0.5_μm_thick_by_direct_absorption_percent": 9.4}, "ground_state": {"method": "r²SCAN", "program": "dft", "energy_above_hull_meV_per_atom": 75, "magnetic_order": "antiferromagnetic", "kind_of_order_is_decided_in_this_method": false}, "notes_on_the_results": {"notes": ["Every transition is moved up by 1.82 eV, which makes the least direct gap 2.54 eV, as in HSE06. The band gap in HSE06 is 2.46 eV, and without phonons nothing is absorbed between the two. The calculated cell, of 40 atoms, is nearly 8 copies of a smaller one, whose bands it folds together, so the least direct gap here may be an indirect gap of that smaller cell.", "The transition across r²SCAN's least direct gap is forbidden or nearly so: its Kane energy 2|p|²/m is under 0.01 eV. The first transition at that point whose mean Kane energy is 1 eV or more lies 1.37 eV higher.", "Some polarisation reaches 1 per μm at 2.62 eV, and at 2.87 eV all of them do, a spread of 0.25 eV. By axis, it is first reached at 2.87 eV along a, 2.62 eV along b and 2.65 eV along c.", "Up to 10 eV, the mean ε₂, smoothed by 0.1 eV, has peaks of 4.3 at 3.9 eV, 2.3 at 5.0 eV, 4.2 at 7.1 eV and 5.1 at 9.5 eV.", "The mean index rises by 0.2084 from 656 to 486 nm, for an Abbe number of 6.5, which doesn't count, since the crystal absorbs at or near those wavelengths.", "Sunlight (AM1.5G) offers 6.7 mA/cm² above the band gap of 2.46 eV, of which a film 500 nm thick on a mirror, with no reflection at its front, absorbs 4.7 by direct transitions. With only the radiative loss of a perfect absorber with that gap, a film's efficiency would be 9.4%. That is as uncertain as the absorption near the edge.", "The shift exceeds the gap that it corrects, so the strength of the absorption near the edge is uncertain. Where that absorption is strong, the index is uncertain too, even at long wavelengths. In a magnet one shift for all transitions is crude, and those within an ion's own shell, which colour many such crystals, are missing. With Pu, spin–orbit coupling could lower the edge by anything from almost nothing to about 1.2 eV, and no value from this spectrum is corrected for that. If p, d or f levels of Pu form a band edge, spin–orbit coupling mixes them, which can brighten a weak or forbidden transition, though not one that parity forbids, and can shrink the spread between polarisations. r²SCAN misplaces the f levels of Pu, so the transitions from or to them are unreliable.", "The remaining notes are on the crystal's structure and ground state.", "The crystal's structure is within 0.1 Å of space group I4/mmm.", "The crystal's relaxation began in space group Im-3m with 20 atoms in the primitive cell, and didn't keep that symmetry.", "The ground state's moments on plutonium are the spins alone, without the orbital moments that spin–orbit coupling brings. The real moments on plutonium, and their order, may be quite different, or they may vanish.", "The magnetic order is undecided, since the states that were compared may fill their orbitals differently.", "The ground state's band edges weren't searched for again with spin–orbit coupling, so its gap with that may be too wide."]}, "run_times": {"this_property": ["HSE06 single point with band energies, 2 runs (40 atoms, 16 k-points, bands at 3 k-points, spin-polarised): 13 to 26 min each on 32 vCPUs (Intel Xeon).", "PBEsol+U single point, 2 runs (40 atoms, 4 k-points, spin-polarised): 35 to 62 s each on 4 vCPUs (Intel Xeon).", "PBEsol+U search for the lowest filling of the orbitals (40 atoms, 4 k-points, spin-polarised, light settings): 9.6 min on 4 vCPUs (Intel Xeon).", "r²SCAN single point with independent-particle optics (40 atoms, 75 k-points, 252 empty bands, k·p interpolation between the k-points, spin-polarised): 56 min on 32 vCPUs (Intel Xeon).", "r²SCAN single point with independent-particle optics (40 atoms, 75 k-points, 1 k-point for the optics, 175 empty bands, spin-polarised): 7.4 min on 16 vCPUs (Intel Xeon).", "Together these used 53 vCPU-hours."]}}